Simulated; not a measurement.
{"formula": "Tl2Cu2MnBr6", "space_group": "C2/m", "property": "band gap", "method": {"name": "HSE06, without phonons or spin–orbit coupling, but for the values that name the coupling", "program": "dft", "known_error": "In our tests on 44 magnetic insulators of 3d metals, HSE06 missed the measured gap, mostly an edge of absorption, by 0.7 eV on average, and was usually too wide."}, "notes": ["Whether the gap is direct is judged in the zone of the magnetic cell, which is twice as large as the crystal's primitive cell and folds its bands.", "Excitations within a partly filled d shell can absorb light far below this gap.", "That is with the moments along c, and is only an estimate, since a magnet's band edges may be other states in the two methods.", "The remaining notes are on the crystal's structure and ground state.", "r²SCAN binds monovalent Cu in halides too weakly against divalent Cu and the metal, by 0.3 to 0.5 eV for each Cu atom in our tests against measurement. So it makes the real CuCl, CuBr and CuI unstable, and halides with less Cu too stable.", "r²SCAN+U+rVV10 can choose the wrong magnetic order, or give one to a crystal that really has none."], "structure": {"cell": {"a": 13.457, "b": 7.437, "c": 7.445, "beta": 124.56}, "sites": [["Tl", "4i", 0.2554, 0, 0.7336], ["Cu", "4i", 0.4401, 0, 0.2815], ["Mn", "2a", 0, 0, 0], ["Br", "4i", 0.238, 0, 0.1657], ["Br", "8j", 0.0498, 0.2435, 0.3013]], "relaxed_in": "r²SCAN+U+rVV10 (U = 1.7 eV on Mn)", "starting_structure": "a calculated one from the Alexandria database"}, "values": {"band_gap_eV": 3.23, "gap_type": "direct", "least_direct_gap_eV": 3.23, "band_gap_with_spin_orbit_eV": 3.13, "sizes_of_the_largest_moments_within_atomic_spheres_μB": {"Mn": 4.53}}, "ground_state": {"method": "r²SCAN+U+rVV10", "program": "dft", "energy_above_hull_meV_per_atom": 69, "band_gap_eV": 2.08, "band_gap_with_spin_orbit_eV": 1.98, "magnetic_order": "antiferromagnetic"}, "notes_on_the_results": {"notes": ["The gap with spin–orbit coupling is HSE06's, less the 0.10 eV that the coupling takes from the gap in r²SCAN+U+rVV10 on this structure."]}, "run_times": {"this_property": ["HSE06 single point with band energies (22 atoms, 12 k-points, bands at 7 k-points, spin-polarised): 77 s on 32 vCPUs (Intel Xeon)."]}}